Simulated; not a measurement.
{"formula": "RbGeSbBr6", "space_group": "P312", "property": "spin–orbit splittings at the band edges", "method": {"name": "r²SCAN with spin–orbit coupling", "program": "dft", "known_error": "In our tests on 11 semiconductors with no atom heavier than tellurium, r²SCAN's split-off energies were typically 5% under the measured ones (in Carrier and Wei, arXiv:cond-mat/0403409), while its gaps are usually too narrow, and its spin splittings have had only one test against measurement (Sakano et al., arXiv:1205.3005)."}, "notes": ["The bands, and so the gap, were made self-consistent with spin–orbit coupling, with no atom moved.", "Coordinates of k are in the reciprocal axes of the conventional cell.", "The remaining notes are on the crystal's structure and ground state.", "The gap of a halide in r²SCAN+rVV10 is typically 25 to 35% too narrow, by our tests.", "With spin–orbit coupling a gap in r²SCAN+rVV10 is usually too narrow, so it needn't be nearer the real one than the gap without."], "caution": "Some of these results are doubtful; see the notes after them.", "values": {"r²SCAN_gap_without_the_coupling_eV": 2.93, "r²SCAN_gap_with_the_coupling_eV": 2.77, "valence_top_at": "near k = (0.67, −0.33, 0.29)", "conduction_bottom_at": "near k = (0.02, 0, 0.5)", "valence_spin_splitting_meV": 39, "conduction_spin_splitting_meV": 10, "conduction_spin_splitting_coefficient_α_eV_Å": 0.24}, "structure": {"cell": {"a": 7.227, "c": 7.264}, "sites": [["Rb", "1a", 0, 0, 0], ["Ge", "1d", "1/3", "2/3", 0.5], ["Sb", "1f", "2/3", "1/3", 0.5], ["Br", "6l", 0.001, 0.3766, 0.2718]], "relaxed_in": "r²SCAN+rVV10", "starting_structure": "a calculated one from the Alexandria database"}, "ground_state": {"method": "r²SCAN+rVV10", "program": "dft", "energy_above_hull_meV_per_atom": 50, "magnetic_order": "none"}, "notes_on_the_results": {"notes": ["Without the coupling, the conduction edge at A has three levels within 408 meV. With it, the second pair of levels there lies 473 meV higher than the first, and the third 688 meV higher. The closest fit to one threefold level has a split-off energy of 450 meV. That doesn't count as a value, since levels so far apart may be unrelated, and fit by chance.", "Without the coupling, the valence edge isn't a threefold level that lies clear of the other bands, so it gets no split-off energy.", "Spins at the valence edge: the band's two branches lie 39 meV apart, with their spins along [0 0 1]. The edge is a valley away from the k-points at which time reversal makes them meet, so it has no linear coefficient. Of such points the band comes nearest to the edge at L, 58 meV lower, near which its branches part by 2αk, with α of 0.18 eV Å along [0 3 −1], 0.14 along [2 1 0], and next to nothing at right angles to both.", "Spins at the conduction edge: the band's two branches lie 10 meV apart. The edge lies 0.021 Å⁻¹ from A, where time reversal makes them meet, and 2.4 meV lower than the band there. Near A they part by 2αk, with a linear coefficient α of 0.24 eV Å across [0 0 1] and 0.12 along it. The spins point towards the point or away from it, in a radial pattern, one way where k lies along [0 0 1] and the other way where it lies across that. Their component along any one axis makes up at most 48% of their squared length, with each direction of k weighted by its splitting squared. Rashba's pattern makes up 0% of the spins' squared length, with the same weights."]}, "run_times": {"this_property": ["r²SCAN single point, 2 runs (9 atoms): 9 s (5×5×5 k-mesh) and 11 s (4×4×4 k-mesh) on 4 vCPUs.", "r²SCAN single point with band energies, 3 runs (9 atoms, 4×4×4 k-mesh): from 7 s (bands at 10 k-points) to 13 s (bands at 35 k-points) on 4 vCPUs (AMD EPYC), summing to 27 s.", "r²SCAN+SOC single point with band energies (9 atoms, 4×4×4 k-mesh, with a search for the band edges over many further k-points): 17 s on 16 vCPUs (Intel Xeon).", "Together these used 7.7 vCPU-minutes."]}}